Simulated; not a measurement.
{"formula": "Y2O3", "space_group": "Ia-3", "property": "the elastic constants, and the bulk, shear and Young's moduli", "method": {"name": "small strains, starting from the crystal as relaxed in SCAN", "program": "VASP 6.6.1", "run_in": "SCAN", "as_run": ["VASP strained the relaxed crystal, in SCAN."], "in_general": "The cell is strained slightly along each independent direction, its atoms are relaxed, and the elastic constants are read from the stresses, in the ground state's own method and magnetic order. The moduli are Hill's means for a dense polycrystal at 0 K. They say how a perfect crystal gives at first, and nothing of when it yields or breaks. Our DFT code, VASP or ABINIT gives the forces and stresses, and our own scripts fit the constants to them. Outside our DFT code they also relax the atoms, and they correct VASP's stress for its cutoff."}, "notes": ["VASP strained the relaxed crystal, in SCAN."], "structure": {"cell": {"a": 10.597}, "sites": [["Y", "8a", 0, 0, 0], ["Y", "24d", 0.2825, 0, 0.25], ["O", "48e", 0.0983, 0.1407, 0.63]], "relaxed_in": "SCAN", "starting_structure": "a measured one from the Crystallography Open Database"}, "values": {"bulk_modulus_in_GPa": 150, "shear_modulus_in_GPa": 67, "Young's_modulus_in_GPa": 176}, "notes_on_the_results": {"notes": ["Elastic constants in GPa (atoms relaxed under strains of about 1%): C₁₁ = 224, C₁₂ = 112, C₄₄ = 76.5.", "A polycrystal, by Hill's mean: bulk modulus 150 GPa, shear modulus 67.5 GPa, Young's modulus 176 GPa, Poisson's ratio 0.30."]}, "run_times": {"this_calculation": ["The learned potential PET-OMat, finite-difference Hessian to precondition DFT's relaxation, 3 runs (40 atoms): 10 to 13 s each on 4 vCPUs (Intel Xeon), summing to 35 s.", "VASP, SCAN relaxation in a fixed cell for the elastic constants, 2 runs (40 atoms, 32 k-points): 12 min (3 steps) and 18 min (4 steps) on 32 vCPUs.", "VASP, SCAN relaxation in a fixed cell for the elastic constants (40 atoms, 32 k-points, 2 steps): 7.4 min on 16 vCPUs (AMD EPYC).", "Together these used 18 vCPU-hours."]}}